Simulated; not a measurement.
{"formula": "C15H13Br2ClN2O3", "space_group": "P-1", "property": "relaxed structure and formation energy", "method": {"name": "r²SCAN+rVV10", "program": "dft", "known_error": "On molecular and organic crystals with hydrogen in our tests, none with a Hubbard U, it put 14 formation energies 0.1 eV per atom below their measured enthalpies, and made volumes 5% too small, on average. Its competing phases and elements may have used any of our builds. Put on one zero, their energies agreed within 0.13 meV per atom in nine of ten, but about one magnetic run in fifty ended in another state."}, "notes": ["The hull is built from a list of measured and predicted phases of these elements, in the same method. Most of those were relaxed by a learned potential and then loosely by DFT, which in a few left the potential's cell as it was.", "The formation energy leaves out zero-point energy, which matters with so much hydrogen, and in our tests those of compounds rich in N–H bonds lay 0.06 to 0.19 eV per atom below their measured enthalpies.", "The cohesive energy is relative to free atoms, and not to free molecules.", "An organic compound can lie far above the hull and still keep, since its bonds change only over high barriers.", "The groups are judged by their atoms' distances, and leave out bonds to metals.", "A label such as C1 counts that element's sites, in the structure's order.", "The formation energy is relative to graphite, H₂ molecules, O₂ molecules, N₂ molecules, solid Br₂ and Cl₂ molecules.", "Our list of phases has no other structure of this formula, so none was compared.", "In a crystal of molecules, the gap in r²SCAN+rVV10 was typically 35 to 45% narrower than by G₀W₀ in our tests."], "values": {"formation_energy_eV_per_atom": -0.167, "energy_above_hull_meV_per_atom": 316, "cohesive_energy_eV_per_atom": 4.85, "band_gap_eV": 2.28, "gap_is_direct": false, "least_direct_gap_eV": 2.34, "density_g_per_cm3": 1.96, "volume_Å3_per_atom": 10.96, "magnetic_order": "none", "covalent_groups_of_non_metals_per_formula_unit": {"C14H9Br2ClN2O2": 1, "CH4O": 1}, "dimensions_of_bonding": 0, "is_polar": false, "nearest_neighbours_Å": {"H–O": 0.98, "H–N": 1.03, "C–H": 1.08, "C–O": 1.23, "C–N": 1.29, "C–C": 1.38, "C–Cl": 1.74, "C–Br": 1.89}, "neighbours": {"C1, C2, C11, C12, C13 and C14": "1 H at 1.08 Å and 2 C at 1.38 to 1.40 Å (C–C–C 119 to 120°)", "C3": "2 C at 1.39 Å (122° apart) and 1 Cl at 1.74 Å", "C4 and C8": "3 C at 1.40 to 1.48 Å", "C5": "1 O at 1.33 Å and 2 C at 1.40 and 1.42 Å", "C6": "1 H at 1.09 Å, 1 N at 1.29 Å and 1 C at 1.44 Å (N–C–C 118°)", "C7 and C10": "2 C at 1.38 to 1.40 Å (121 to 122° apart) and 1 Br at 1.89 to 1.90 Å", "C9": "1 O at 1.23 Å, 1 N at 1.37 Å and 1 C at 1.48 Å", "C15": "3 H at 1.09 Å and 1 O at 1.43 Å", "H1, H3, H4, H6, H8, H9, H10, H11, H12 and H13": "1 C at 1.08 to 1.09 Å", "H2": "1 N at 1.03 Å, facing 1 O at 1.82 Å (N–H···O 159°)", "H5": "1 O at 1.01 Å, facing 1 N at 1.61 Å (O–H···N 148°)", "H7": "1 O at 0.98 Å, facing 1 O at 1.76 Å (O–H···O 162°)", "O1 and O2": "1 H at 0.98 to 1.01 Å and 1 C at 1.33 to 1.43 Å", "O3": "1 C at 1.23 Å", "N1": "1 H at 1.03 Å, 1 N at 1.35 Å and 1 C at 1.37 Å (N–N–C 116°)", "N2": "1 C at 1.29 Å and 1 N at 1.35 Å (C–N–N 121°)", "Br1 and Br2": "1 C at 1.89 to 1.90 Å", "Cl": "1 C at 1.74 Å"}, "lowest_mixture_of_other_formulas": [{"formula": "C", "share_of_atoms": 0.403}, {"formula": "NH4Br", "space_group": "P-43m", "share_of_atoms": 0.333, "formation_energy_eV_per_atom": -0.6, "structure_is_from": "the Materials Project"}, {"formula": "(H3O)Cl·2H2O", "space_group": "Cc", "share_of_atoms": 0.153, "formation_energy_eV_per_atom": -1.036, "structure_is_from": "the Materials Project"}, {"formula": "(H3O)Cl", "space_group": "R3m", "share_of_atoms": 0.069, "formation_energy_eV_per_atom": -0.969, "structure_is_from": "the Materials Project"}, {"formula": "CO2", "space_group": "Pa-3", "share_of_atoms": 0.042, "formation_energy_eV_per_atom": -1.384, "structure_is_from": "the Materials Project"}], "energy_above_that_mixture_meV_per_atom": 316}, "structure": {"cell": {"a": 8.834, "b": 8.936, "c": 11.16, "alpha": 97.29, "beta": 111.64, "gamma": 99.88}, "sites": [["C", "2i", 0.0374, 0.0704, 0.2108], ["C", "2i", 0.0569, 0.5744, 0.227], ["C", "2i", 0.0528, 0.1615, 0.1224], ["C", "2i", 0.0833, 0.3902, 0.4155], ["C", "2i", 0.0777, 0.6071, 0.6767], ["C", "2i", 0.1002, 0.297, 0.5144], ["C", "2i", 0.0855, 0.51, 0.7665], ["C", "2i", 0.1828, 0.0525, 0.3086], ["C", "2i", 0.1801, 0.9632, 0.4112], ["C", "2i", 0.213, 0.5671, 0.3165], ["C", "2i", 0.2082, 0.2334, 0.1277], ["C", "2i", 0.2275, 0.4792, 0.4116], ["C", "2i", 0.3403, 0.1245, 0.3157], ["C", "2i", 0.3522, 0.2136, 0.2249], ["C", "2i", 0.4065, 0.0695, 0.8584], ["H", "2i", 0.0468, 0.645, 0.1538], ["H", "2i", 0.0859, 0.1196, 0.6714], ["H", "2i", 0.0864, 0.9811, 0.796], ["H", "2i", 0.2247, 0.304, 0.589], ["H", "2i", 0.1846, 0.7505, 0.6056], ["H", "2i", 0.2162, 0.3054, 0.058], ["H", "2i", 0.314, 0.036, 0.6633], ["H", "2i", 0.3491, 0.4756, 0.4828], ["H", "2i", 0.3977, 0.1489, 0.9369], ["H", "2i", 0.3664, 0.9496, 0.8666], ["H", "2i", 0.4511, 0.1091, 0.3929], ["H", "2i", 0.4743, 0.2698, 0.2304], ["H", "2i", 0.4632, 0.9087, 0.1307], ["O", "2i", 0.219, 0.6916, 0.679], ["O", "2i", 0.3012, 0.0989, 0.7359], ["O", "2i", 0.3092, 0.9661, 0.5064], ["N", "2i", 0.0288, 0.8759, 0.3971], ["N", "2i", 0.0341, 0.7905, 0.489], ["Br", "2i", 0.2993, 0.494, 0.8816], ["Br", "2i", 0.4078, 0.6775, 0.303], ["Cl", "2i", 0.128, 0.8126, 0.997]], "relaxed_in": "r²SCAN+rVV10", "before_relaxation": {"source": "a measured one from the Crystallography Open Database", "space_group": "P-1", "cell": {"a": 8.856, "b": 9.381, "c": 11.205, "alpha": 95.63, "beta": 110.95, "gamma": 99.39}, "sites": [["C", "2i", 0.0427, 0.0745, 0.2138], ["C", "2i", 0.0538, 0.565, 0.2298], ["C", "2i", 0.056, 0.1615, 0.1248], ["C", "2i", 0.0709, 0.3829, 0.4141], ["C", "2i", 0.0834, 0.6111, 0.6785], ["C", "2i", 0.0839, 0.2909, 0.5133], ["C", "2i", 0.0872, 0.5173, 0.7683], ["C", "2i", 0.1854, 0.0574, 0.3114], ["C", "2i", 0.1846, 0.9709, 0.4153], ["C", "2i", 0.204, 0.5563, 0.3203], ["C", "2i", 0.2061, 0.2299, 0.1284], ["C", "2i", 0.2136, 0.4696, 0.4129], ["C", "2i", 0.3379, 0.1269, 0.3146], ["C", "2i", 0.3475, 0.2129, 0.2242], ["C", "2i", 0.4103, 0.0924, 0.861], ["H", "2i", 0.0484, 0.6259, 0.1684], ["H", "2i", 0.06, 0.117, 0.658], ["H", "2i", 0.0608, 0.9726, 0.7912], ["H", "2i", 0.1856, 0.2942, 0.5788], ["H", "2i", 0.2078, 0.745, 0.6295], ["H", "2i", 0.2126, 0.2875, 0.0667], ["H", "2i", 0.306, 0.053, 0.6826], ["H", "2i", 0.3162, 0.4685, 0.4754], ["H", "2i", 0.3882, 0.1438, 0.9293], ["H", "2i", 0.402, 0.9907, 0.8691], ["H", "2i", 0.4345, 0.1151, 0.3785], ["H", "2i", 0.4504, 0.2598, 0.2279], ["H", "2i", 0.4802, 0.8662, 0.1329], ["O", "2i", 0.2266, 0.6922, 0.6849], ["O", "2i", 0.2945, 0.1052, 0.7405], ["O", "2i", 0.309, 0.9803, 0.5115], ["N", "2i", 0.0405, 0.8784, 0.3978], ["N", "2i", 0.0467, 0.7942, 0.4916], ["Br", "2i", 0.2952, 0.502, 0.8878], ["Br", "2i", 0.3995, 0.6685, 0.3155], ["Cl", "2i", 0.1238, 0.8161, 0.9961]]}}, "measured": ["Measured at 298 K: a = 8.856 Å, b = 9.381 Å, c = 11.205 Å, α = 95.63°, β = 110.95° and γ = 99.39° (Li and Qu, Acta Crystallographica E, 2011; COD 2229084). The relaxed volume is 6.6% smaller. In the measured cell, the relaxed fractional coordinates put every atom but H within 0.21 Å of its measured place, and every H within 0.45 Å. A measured place of H is often rough, above all where it was found with X-rays, which hardly see H and put it too near the atom that it is bonded to."], "notes_on_the_results": {"notes": ["DFT reaches this structure both by itself and after a learned potential has taken the relaxation's first steps. No distortion of lower symmetry was looked for, except any that an order of spins or orbitals brings, so the crystal may be unstable against one.", "Its volume ends 7% smaller than in the measured structure from which it began. The calculation leaves out thermal and zero-point expansion.", "The strongest bonds, judged by their lengths, form separate C₁₄H₉O₂N₂Br₂Cl and CH₄O groups, and the shortest contact between those is H–O at 1.76 Å. Between atoms other than H it is O–O at 2.71 Å.", "No moments survive from a start with parallel spins.", "The band gap is indirect, from the zone-boundary point k = (0.5, 0, 0) to the zone-boundary point k = (0, 0.5, −0.5). The least direct gap lies at a point near k = (−0.57, 0.15, 0.33). Here k is in the reciprocal axes of the conventional cell."]}, "run_times": {"relaxation_and_ground_state": ["The learned potential PET-MAD, first guess at the structure, which DFT may not use (72 atoms): 54 s on 4 vCPUs (AMD EPYC).", "r²SCAN+rVV10 single point, 2 runs (72 atoms, 12 k-points, spin-polarised): 16 to 18 s each on 16 vCPUs (AMD EPYC).", "r²SCAN+rVV10 relaxation, 5 runs (72 atoms): from 7 s (12 k-points, 2 steps) to 36 s (12 k-points, 16 steps) on 16 vCPUs (AMD EPYC), summing to 2.0 min.", "r²SCAN+rVV10 single point with band energies, 3 runs (72 atoms, 12 k-points): from 10 s (bands at 15 k-points) to 36 s (bands at 74 k-points) on 16 vCPUs (AMD EPYC), summing to 71 s.", "Together these used 63 vCPU-minutes."]}}